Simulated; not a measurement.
{"formula": "CsAlF4·2H2O", "space_group": "C2/c", "property": "electric field gradients and quadrupole couplings", "method": {"name": "r²SCAN", "program": "dft", "known_error": "In our tests on 74 crystals, 83 quadrupole couplings of various elements lay typically 10% from the measured ones, and within 25% four times in five, though small ones can be far off."}, "notes": ["The gradients are for atoms at rest. Vzz is the tensor's principal value of largest size. A coupling is the size of eQVzz/h, for the isotope's tabulated quadrupole moment Q (Stone, IAEA, INDC(NDS)-0833, 2021). A site's number counts its element's sites in the structure's order.", "Our tests had no ²H. Where water or a CH₃, NH₃ or NH₄ group turns, a measured coupling is an average, and can be far smaller.", "The remaining notes are on the crystal's structure and ground state.", "The gap in r²SCAN is typically 20 to 30% too narrow, by our tests."], "values": {"sites": {"Cs": {"Vzz_1e21_V_per_m2": 5.38, "asymmetry": 0.36, "isotope": "133Cs", "quadrupole_coupling_size_MHz": 0.446, "highest_NQR_line_MHz": 0.094}, "Al": {"Vzz_1e21_V_per_m2": 1.22, "asymmetry": 0.33, "Vzz_axis": "towards a neighbouring O", "isotope": "27Al", "quadrupole_coupling_size_MHz": 4.31, "highest_NQR_line_MHz": 1.27}, "O": {"Vzz_1e21_V_per_m2": -13.7, "asymmetry": 0.6, "isotope": "17O", "quadrupole_coupling_size_MHz": 8.49, "highest_NQR_line_MHz": 2.4}, "H1": {"Vzz_1e21_V_per_m2": 3.01, "asymmetry": 0.16, "isotope": "2H", "quadrupole_coupling_size_MHz": 0.208, "highest_NQR_line_MHz": 0.165}, "H2": {"Vzz_1e21_V_per_m2": 2.93, "asymmetry": 0.15, "isotope": "2H", "quadrupole_coupling_size_MHz": 0.202, "highest_NQR_line_MHz": 0.159}, "F1": {"Vzz_1e21_V_per_m2": 6.45, "asymmetry": 0.42}, "F2": {"Vzz_1e21_V_per_m2": 7.55, "asymmetry": 0.16}}}, "structure": {"cell": {"a": 11.498, "b": 6.65, "c": 8.828, "beta": 123.4}, "sites": [["Cs", "4e", 0, 0.2269, 0.25], ["Al", "4c", 0.25, 0.25, 0], ["O", "8f", 0.1425, 0.3423, 0.7517], ["H", "8f", 0.0548, 0.2731, 0.6623], ["H", "8f", 0.1829, 0.4054, 0.689], ["F", "8f", 0.092, 0.1695, 0.9757], ["F", "8f", 0.2313, 0.4964, 0.0709]], "relaxed_in": "r²SCAN", "starting_structure": "a calculated one from the Materials Project"}, "ground_state": {"method": "r²SCAN", "program": "dft", "energy_above_hull_meV_per_atom": 0, "magnetic_order": "none"}, "notes_on_the_results": {"notes": ["By Löwdin's projections, Al's p orbital along the axis of Vzz holds 0.40 electrons, and the two across it 0.36 each on average. These counts move charge from anions to cations, so they compare only between sites with like neighbours, and to about 0.03 electron. In our tests an imbalance of under 0.2 electron followed the gradient poorly."]}, "run_times": {"this_property": ["r²SCAN single point with electric field gradients (24 atoms, 144 k-points): 7 s on 16 vCPUs (AMD EPYC).", "r²SCAN single point (24 atoms, 144 k-points): 9 s on 16 vCPUs (AMD EPYC).", "Together these used 4.3 vCPU-minutes."]}}